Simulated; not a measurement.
{"formula": "NiS2", "space_group": "R-3m", "property": "spin–orbit splittings at the band edges", "method": {"name": "r²SCAN with spin–orbit coupling", "program": "dft", "known_error": "In our tests on 11 semiconductors with no atom heavier than tellurium, r²SCAN's split-off energies were typically 5% under the measured ones (in Carrier and Wei, arXiv:cond-mat/0403409), while its gaps are usually too narrow, and its spin splittings have had only one test against measurement (Sakano et al., arXiv:1205.3005)."}, "notes": ["The bands, and so the gap, were made self-consistent with spin–orbit coupling, with no atom moved.", "The crystal has an inversion, which with time reversal keeps every level twofold, so no band's spins are split.", "Coordinates of k are in the reciprocal axes of the conventional cell."], "caution": "The crystal's structure or ground state is in some doubt; see the notes after the results.", "values": {"r²SCAN_gap_without_the_coupling_eV": 0.15, "r²SCAN_gap_with_the_coupling_eV": 0.14, "valence_top_at": "near k = (0.09, 0.09, 0)", "conduction_bottom_at": "near k = (0, 0.24, 1.02)", "valence_spin_splitting_meV": 0, "valence_spin_splitting_coefficient_α_eV_Å": 0, "conduction_spin_splitting_meV": 0, "conduction_spin_splitting_coefficient_α_eV_Å": 0}, "measured": ["Measured on NiS2 (Pa-3): band gap 0.27 eV.", "Measured on NiS2 (cubic pyrite, Pa-3): band gap 0.3 eV (300 K, optical studies)."], "structure": {"cell": {"a": 3.303, "c": 17.691}, "sites": [["Ni", "3a", 0, 0, 0], ["S", "6c", 0, 0, 0.4002]], "relaxed_in": "r²SCAN+rVV10", "starting_structure": "a calculated one from the Materials Project"}, "ground_state": {"method": "r²SCAN+rVV10", "program": "dft", "energy_above_hull_meV_per_atom": 143, "magnetic_order": "none"}, "notes_on_the_results": {"notes": ["Without the coupling, neither edge is a threefold level that lies clear of the other bands, so no split-off energy is given.", "The remaining notes are on the crystal's structure and ground state.", "The crystal lies 143 meV per atom above another structure of this formula, a measured one (COD 9008392) in space group Pa-3.", "In r²SCAN+rVV10, a gap as narrow as this crystal's is often half the real one, or less."]}, "run_times": {"this_property": ["r²SCAN single point, 2 runs (3 atoms): 4 s (196 k-points) and 4 s (864 k-points) on 4 vCPUs (AMD EPYC).", "r²SCAN single point with band energies, 3 runs (3 atoms, 400 k-points): from 4 s (bands at 47 k-points) to 7 s (bands at 215 k-points) on 4 vCPUs (AMD EPYC), summing to 15 s.", "r²SCAN+SOC single point with band energies (3 atoms, 256 k-points, with a search for the band edges over many further k-points): 6 s on 4 vCPUs (AMD EPYC).", "Together these used 1.9 vCPU-minutes."]}}